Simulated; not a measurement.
{"formula": "TlClO3", "space_group": "R3m", "property": "effective masses", "method": {"name": "r²SCAN without spin–orbit coupling or phonons, as the bare bands' conductivity masses, averaged over each edge's carriers at 300 K", "program": "The DFT code and BoltzTraP2 26.3.1"}, "notes": ["A carrier's mass is the harmonic mean over directions.", "The distance to the next band is the least at one k-point, among the states within 0.1 eV of the edge.", "Spin–orbit coupling on its heavy atoms can change the masses markedly.", "Coordinates of k are in the reciprocal axes of the conventional cell.", "The remaining notes are on the crystal's structure and ground state.", "The gap in r²SCAN is typically 20 to 30% too narrow, by our tests.", "With spin–orbit coupling a gap in r²SCAN is usually too narrow, so it needn't be nearer the real one than the gap without."], "caution": "Some of these results are doubtful; see the notes after them.", "values": {"electron_mass_mₑ": 0.67, "electron_masses_by_direction_mₑ": {"in the ab plane": 0.61, "along c": 0.84}, "electron_density_of_states_mass_mₑ": 1.8, "effective_density_of_conduction_states_at_300_K_per_cm3": 6e+19, "conduction_bottom_at": "zone-boundary point k = (0.5, 0, 0.5)", "distance_to_the_next_conduction_band_eV": 1.38, "hole_mass_mₑ": 4.1, "hole_masses_by_direction_mₑ": {"in the ab plane": 6.6, "along c": 2.4}, "hole_density_of_states_mass_mₑ": 8.3, "effective_density_of_valence_states_at_300_K_per_cm3": 6e+20, "valence_top_at": "near k = (0, 0, 0.99)", "distance_to_the_next_valence_band_eV": 0.29}, "structure": {"cell": {"a": 6.049, "c": 8.096}, "sites": [["Tl", "3a", 0, 0, 0], ["Cl", "3a", 0, 0, 0.4765], ["O", "9b", 0.1321, 0.8679, 0.4059]], "relaxed_in": "r²SCAN", "starting_structure": "a calculated one from the Materials Project"}, "ground_state": {"method": "r²SCAN", "program": "dft", "energy_above_hull_meV_per_atom": 174, "magnetic_order": "none"}, "notes_on_the_results": {"notes": ["HSE06 puts the valence top at zone-boundary point k = (0.5, 0, 0.5), so the holes' masses may differ from these."], "on_the_method": {"known_error": "We have no test on bands as narrow as its holes', whose masses depend strongly on the functional, and whose real carriers often hop as small polarons."}}, "run_times": {"this_property": ["r²SCAN single point with band energies, 5 runs (5 atoms, 108 k-points): from 8 s (bands at 255 k-points) to 12 s (bands at 283 k-points) on 4 vCPUs (AMD EPYC), summing to 48 s.", "BoltzTraP2, band interpolation and Boltzmann transport (5 atoms, 5 bands, 586 irreducible k-points): 13 s on 4 vCPUs (AMD EPYC).", "Together these used 4.1 vCPU-minutes."]}}